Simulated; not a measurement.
{"formula": "Cu8Au2Si", "space_group": "C2/m", "property": "relaxed structure and formation energy", "method": {"name": "r²SCAN", "program": "dft", "known_error": "On alloys and other crystals with few anions or none in our tests, it missed measured formation enthalpies by 0.05 eV per atom and volumes by 1.5% on average. Its competing phases and elements may have used any of our builds. Put on one zero, their energies agreed within 0.13 meV per atom in nine of ten, but about one magnetic run in fifty ended in another state."}, "notes": ["A learned potential took the relaxation's first steps, and DFT finished it. No distortion of lower symmetry was looked for, except any that an order of spins or orbitals brings, so the crystal may be unstable against one.", "The values with spin–orbit coupling rest on a further run, with no atom moved. All the others leave it out.", "The hull is built from a list of measured and predicted phases of these elements, in the same method. Most of those were relaxed by a learned potential and then loosely by DFT, which in a few left the potential's cell as it was.", "In our tests the cohesive energies of 22 transition metals missed by 0.4 eV per atom on average, and a compound carries its elements' errors in proportion.", "The states at the Fermi level are averaged over about 0.1 eV.", "A label such as Cu1 counts that element's sites, in the structure's order.", "The formation energy is relative to fcc Cu, fcc Au and diamond Si.", "Our list of phases has no other structure of this formula, so none was compared."], "structure": {"cell": {"a": 13.297, "b": 3.739, "c": 5.863, "beta": 106.36}, "sites": [["Cu", "4i", 0.0836, 0, 0.4359], ["Cu", "4i", 0.17, 0, 0.9056], ["Cu", "4i", 0.368, 0, 0.8352], ["Cu", "4i", 0.4622, 0, 0.2719], ["Au", "4i", 0.2796, 0, 0.353], ["Si", "2a", 0, 0, 0]], "relaxed_in": "r²SCAN", "before_relaxation": {"source": "a calculated one from the Alexandria database", "space_group": "C2/m", "cell": {"a": 13.332, "b": 3.846, "c": 5.921, "beta": 106.75}, "sites": [["Cu", "4i", 0.0836, 0, 0.4344], ["Cu", "4i", 0.1696, 0, 0.9022], ["Cu", "4i", 0.3672, 0, 0.8363], ["Cu", "4i", 0.4628, 0, 0.2719], ["Au", "4i", 0.2793, 0, 0.3539], ["Si", "2a", 0, 0, 0]]}}, "values": {"formation_energy_eV_per_atom": -0.03, "energy_above_hull_meV_per_atom": 32, "cohesive_energy_eV_per_atom": 3.91, "band_gap_eV": 0.0, "states_at_fermi_level_per_eV_per_atom": 0.31, "unenhanced_sommerfeld_coefficient_mJ_per_K2_per_mol_of_atoms": 0.72, "density_g_per_cm3": 11.05, "volume_Å3_per_atom": 12.71, "magnetic_order": "none", "formation_energy_with_spin_orbit_eV_per_atom": -0.036, "band_gap_with_spin_orbit_eV": 0.0, "states_at_fermi_level_with_spin_orbit_per_eV_per_atom": 0.31, "dimensions_of_bonding": 3, "is_polar": false, "nearest_neighbours_Å": {"Cu–Si": 2.47, "Cu–Cu": 2.48, "Cu–Au": 2.6}, "neighbours": {"Cu1": "8 Cu at 2.48 to 2.72 Å, 1 Si at 2.48 Å and 3 Au (2 at 2.66 and 1 at 2.78 Å) [cuboctahedron]", "Cu2": "1 Si at 2.47 Å, 8 Cu at 2.55 to 2.81 Å and 3 Au (2 at 2.61 and 1 at 2.62 Å) [cuboctahedron]", "Cu3": "7 Cu at 2.51 to 2.78 Å, 2 Si at 2.56 Å and 3 Au (2 at 2.71 and 1 at 2.74 Å) [cuboctahedron]", "Cu4": "9 Cu at 2.48 to 2.72 Å, 2 Si at 2.60 Å and 1 Au at 2.60 Å [cuboctahedron]", "Au": "10 Cu at 2.60 to 2.78 Å and 2 Au at 2.80 Å [cuboctahedron]", "Si": "12 Cu at 2.47 to 2.60 Å [cuboctahedron]"}, "shortest_distances_of_other_pairs_Å": {"Au–Si": 3.71, "Si–Si": 3.74}, "lowest_mixture_of_other_formulas": [{"formula": "Cu4Si", "space_group": "P2_13", "share_of_atoms": 0.455, "formation_energy_eV_per_atom": -0.081, "structure_is_from": "our own calculations"}, {"formula": "Cu3Au", "space_group": "Pm-3m", "share_of_atoms": 0.364, "formation_energy_eV_per_atom": -0.041, "structure_is_from": "the Materials Project"}, {"formula": "CuAu", "space_group": "P4/mmm", "share_of_atoms": 0.182, "formation_energy_eV_per_atom": -0.055, "structure_is_from": "the Materials Project"}], "energy_above_that_mixture_meV_per_atom": 32}, "notes_on_the_results": {"notes": ["The relaxed crystal is itself among the listed phases, one from Alexandria.", "No lower state came from starting with parallel spins."]}, "run_times": {"relaxation_and_ground_state": ["The learned potential PET-MAD, first guess at the structure, which DFT may not use (11 atoms): 15 s on 4 vCPUs (Intel Xeon).", "r²SCAN single point, 2 runs (11 atoms): 13 s (240 k-points, light settings) and 16 s (72 k-points, spin-polarised) on 4 vCPUs (AMD EPYC).", "r²SCAN single point, 3 runs (11 atoms): from 9 s (240 k-points, spin-polarised, light settings) to 14 s (648 k-points) on 16 vCPUs (AMD EPYC), summing to 35 s.", "r²SCAN relaxation, 2 runs (11 atoms): 15 s (315 k-points, 7 steps) and 25 s (648 k-points, 5 steps) on 16 vCPUs (AMD EPYC).", "r²SCAN single point with band energies (11 atoms, 360 k-points, bands at 463 k-points): 19 s on 16 vCPUs (AMD EPYC).", "r²SCAN single point with density of states (11 atoms, 135 k-points, 1,080-point k-mesh for the density of states): 12 s on 16 vCPUs (AMD EPYC).", "r²SCAN+SOC single point with density of states (11 atoms, 135 k-points, 1,080-point k-mesh for the density of states): 49 s on 16 vCPUs (AMD EPYC).", "Together these used 44 vCPU-minutes."]}}